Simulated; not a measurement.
{"formula": "Y2CuGe6", "space_group": "Amm2", "property": "surface energy and work function", "of": {"face": "(0 1 1)", "terminations": ["Ge, with Ge at 0.45 Å and Cu at 0.69 Å beneath it as cut", "Ge, with Y at 0.49 Å, Ge at 0.94 Å and Ge at 1.40 Å beneath it as cut"]}, "method": {"name": "r²SCAN on a slab", "program": "dft", "known_error": "In our r²SCAN tests, work functions were 0.2 eV too low on average and up to 0.7 (37 faces of 16 crystals), and five elements' mean surface energies within 21% of measurement; compounds' are untested."}, "notes": ["The surface stress is rough: in our test on one face of a metal, it went from 0.8 to 1.9 N/m with the mesh and the thickness.", "The cut breaks 13.5 Y–Ge (2.99 to 3.18 Å), 6.8 Ge–Ge (2.51 to 2.87 Å), 4.5 Y–Cu (3.11 Å) and 2.3 Cu–Ge (2.38 Å) bonds per nm², for the two new faces together.", "The slab's two sides differ, so its energy and stress are their means, and any pair of numbers is in the order of the terminations.", "The slab is bare and stoichiometric. A learned potential (PET-OMat) chose its cut and starting positions, from which r²SCAN relaxed it, with its middle held. A reconstruction may have been missed, and no other thickness was tried.", "The remaining notes are on the crystal's structure and ground state.", "A real form can lie above another if it is made at high pressure or temperature. DFT can also misrank two forms, as r²SCAN puts rutile above anatase, and hcp Co above bcc."], "caution": "The crystal's structure or ground state is in some doubt; see the notes after the results.", "values": {"mean_surface_energy_J_per_m2": 0.86, "work_function_eV": [4.44, 4.02], "mean_tensile_surface_stress_averaged_over_directions_N_per_m": 1.1, "outer_atoms_move_out_from_slab_middle_A": [{"Ge": -0.37}, {"Ge": 0.03}]}, "structure": {"cell": {"a": 4.095, "b": 4.008, "c": 21.331}, "sites": [["Y", "2a", 0, 0, 0], ["Y", "2a", 0, 0, 0.3346], ["Cu", "2b", 0.5, 0, 0.5563], ["Ge", "2a", 0, 0, 0.6155], ["Ge", "2a", 0, 0, 0.7307], ["Ge", "2b", 0.5, 0, 0.1162], ["Ge", "2b", 0.5, 0, 0.2319], ["Ge", "2b", 0.5, 0, 0.4479], ["Ge", "2b", 0.5, 0, 0.8767]], "relaxed_in": "r²SCAN", "starting_structure": "a calculated one from the Materials Project", "slab": {"atoms": 27, "thickness_A": 11.8, "surface_cell": {"a": 4.1, "b": 10.85, "gamma": 90.0}}}, "ground_state": {"method": "r²SCAN", "program": "dft", "energy_above_hull_meV_per_atom": 67, "magnetic_order": "none"}, "notes_on_the_results": {"notes": ["Another cut of this face gives 0.91 J/m², as the mean of its two sides.", "The remaining notes are on the crystal's structure and ground state.", "The crystal lies 67 meV per atom above another structure of this formula, one built by analogy with a form of Dy₂PdGe₆, in space group Cmce."]}, "run_times": {"this_property": ["The learned potential PET-OMat, first guess at the structure, which DFT may not use (9 atoms): 16 s on 4 vCPUs (AMD EPYC).", "The learned potential PET-OMat, screening and relaxations of candidate slabs, 4 runs (at most 112 atoms): from 26 s (1 face) to 6.6 min (14 faces) on 16 vCPUs, summing to 8.5 min.", "r²SCAN relaxation in a fixed cell, 4 runs (cell with vacuum): from 12 s (9 atoms, 81 k-points, 4 steps) to 3.9 min (54 atoms, 20 k-points, 7 steps) on 16 vCPUs (AMD EPYC), summing to 8.0 min.", "r²SCAN single point, 7 runs: from 28 s (9 atoms, 1,120 k-points) to 2.2 min (27 atoms, 70 k-points, cell with vacuum) on 16 vCPUs (AMD EPYC), summing to 8.2 min.", "r²SCAN single point (9 atoms, 196 k-points, cell with vacuum): 40 s on 4 vCPUs (AMD EPYC).", "Together these used 6.6 vCPU-hours.", "These runs were for 4 cuts of its faces together."]}}